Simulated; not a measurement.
{"formula": "NdMn6Sn6", "space_group": "Immm", "property": "magnetic ground state among collinear orders", "method": {"name": "r²SCAN", "program": "our DFT code", "known_error": "On metals of V to Ni other than oxides and halides in our tests, it told rightly whether a magnet has a net moment or is an antiferromagnet in 82 of 96, made strong magnets' net moments 14% too large on average, and gave moments to 13 of 22 that have no magnetic order. Its competing phases and elements may have used any of our builds. Put on one zero, their energies agreed within 0.13 meV per atom in nine of ten, but about one magnetic run in fifty ended in another state."}, "notes": ["The moments are spins alone, and a site's is that within a sphere whose radius is about 0.4 of its atom's shortest bond.", "A label such as Nd1 counts that element's sites, in the structure's order.", "The values with spin–orbit coupling rest on a further run, with no atom moved and the spins started along c. All the others leave it out. That run, and the one without it on the same k-points, are VASP's in r²SCAN, since our DFT code can't add it with our PAW files that hold 4f electrons in the core. VASP's hold them there too.", "Moments that are too large can reverse the polarisation's sign, as they do in iron.", "Nd is calculated as trivalent, with its 4f electrons held in the core, so their moment and levels are left out. Its PAW file is pslibrary's, regenerated with an added f projector that was set by agreement with VASP.", "In our tests r²SCAN made most magnetic metals' net moments too large, a few by over half. A weak moment can be several times too large, and even a large one may not be real.", "The ground state's values with spin–orbit coupling are our DFT code's without it, plus the changes that VASP finds in r²SCAN, since our DFT code can't add it with our PAW files that hold 4f electrons in the core.", "r²SCAN's large moments on Mn made several metals' volumes over 5% too large in our tests."], "caution": "Some of these results are doubtful; see the notes after them.", "structure": {"cell": {"a": 5.762, "b": 9.126, "c": 29.554}, "sites": [["Nd", "2a", 0, 0, 0], ["Nd", "4j", 0.5, 0, 0.169], ["Mn", "4h", 0, 0.254, 0.5], ["Mn", "8k", 0.25, 0.25, 0.25], ["Mn", "8l", 0, 0.2526, 0.166], ["Mn", "16o", 0.2508, 0.2475, 0.0834], ["Sn", "4g", 0, 0.3385, 0], ["Sn", "4i", 0, 0, 0.1121], ["Sn", "4i", 0, 0, 0.2235], ["Sn", "4i", 0, 0, 0.4459], ["Sn", "4j", 0.5, 0, 0.0559], ["Sn", "4j", 0.5, 0, 0.279], ["Sn", "4j", 0.5, 0, 0.3934], ["Sn", "8l", 0, 0.1582, 0.3311]], "relaxed_in": "r²SCAN", "starting_structure": "a calculated one from the Materials Project"}, "values": {"magnetic_order_without_4f_moments": "ferrimagnetic", "kind_of_order_is_decided_in_this_method": false, "net_moment_without_4f_moments_μB_per_formula_unit": 2.24, "magnetisation_without_4f_moments_T": 0.1, "site_moments_without_4f_moments_μB": {"Nd1": -0.18, "Nd2": 0.06, "Mn1": 3.62, "Mn2": -3.68, "Mn3": -3.81, "Mn4": 3.74, "Sn1": -0.13, "Sn2": -0.06, "Sn3": 0.12, "Sn4": -0.11, "Sn5": -0.12, "Sn6": 0.14, "Sn7": -0.05, "Sn8": 0.05}, "spin_polarisation_at_fermi_level_percent_without_4f_moments": -8, "with_spin_orbit": {"sizes_of_spin_moments_without_4f_moments_μB": {"Nd": {"from": 0.06, "to": 0.16}, "Mn": {"from": 3.62, "to": 3.81}}, "net_spin_moment_without_4f_moments_μB_per_formula_unit": 2.25}, "without_it_on_the_same_k_points": {"sizes_of_spin_moments_without_4f_moments_μB": {"Nd": {"from": 0.06, "to": 0.17}, "Mn": {"from": 3.62, "to": 3.81}}, "net_spin_moment_without_4f_moments_μB_per_formula_unit": 2.25}, "list_of_orders": [{"order": "parallel spins", "energy_meV_per_magnetic_atom": 0}, {"order": "the ground state's order (spins opposed in all of the Mn3–Mn4 pairs at 2.87 Å, none of the Mn2–Mn3 pairs at 2.87 Å and none of the Mn1–Mn4 pairs at 2.87 Å)", "energy_meV_per_magnetic_atom": 5.5}, {"order": "spins opposed in 1/4 of the Mn3–Mn4 pairs at 2.87 Å, 1/4 of the Mn2–Mn3 pairs at 2.87 Å and 1/4 of the Mn1–Mn4 pairs at 2.87 Å", "energy_meV_per_magnetic_atom": 12.2}]}, "ground_state": {"method": "r²SCAN", "program": "our DFT code", "energy_above_hull_meV_per_atom": 11}, "notes_on_the_results": {"notes": ["By their coarse meshes of k-points, the list's energies can be several meV off.", "The polarisation is averaged over about 0.1 eV, and is negative since it favours the minority spin.", "The magnetic order is undecided, since the lowest states are too close to rank with confidence. One of them has a net moment of 21.4 μB per formula unit, and the values are for another. Spins are opposed in all of the Mn3–Mn4 pairs at 2.84 Å and in none of the Mn1–Mn4 pairs at 2.85 Å.", "This is the lowest state found from 24 collinear starts. The list's distances and energies, per Mn, are from rougher runs with fewer k-points, on the structure relaxed from parallel spins. With the two compared states relaxed and with the full k-points, this state lies 1.2 meV per Mn below parallel spins. The list leaves out further states, from +15.0 up."]}}